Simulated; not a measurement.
{"formula": "Zr2Au4Al3", "space_group": "Cmce", "property": "relaxed structure and formation energy", "method": {"name": "r²SCAN", "program": "our DFT code", "known_error": "On alloys and other crystals with few anions or none in our tests, it missed measured formation enthalpies by 0.05 eV per atom and volumes by 1.5% on average. Its competing phases and elements may have used any of our builds. Put on one zero, their energies agreed within 0.13 meV per atom in nine of ten, but about one magnetic run in fifty ended in another state."}, "notes": ["A learned potential took the relaxation's first steps, and DFT finished it. No distortion of lower symmetry was looked for, except any that an order of spins or orbitals brings, so the crystal may be unstable against one.", "The values with spin–orbit coupling rest on a further run, with no atom moved and the spins started along c. All the others leave it out. In our tests on six compounds, our DFT code and VASP differed by 0.01 eV per atom on average in the coupling's effect on the formation energy.", "The hull is built from a list of measured and predicted phases of these elements, in the same method. Most of those were relaxed by a learned potential and then loosely by DFT, which in a few left the potential's cell as it was.", "In our tests the cohesive energies of 22 transition metals missed by 0.4 eV per atom on average, and a compound carries its elements' errors in proportion.", "The states at the Fermi level are averaged over about 0.1 eV.", "A label such as Au1 counts that element's sites, in the structure's order.", "The formation energy is relative to ω-Zr (lower in r²SCAN than its usual form), fcc Au and fcc Al.", "Our list of phases has no other structure of this formula, so none was compared."], "caution": "Some of these results are doubtful; see the notes after them.", "structure": {"cell": {"a": 5.695, "b": 15.099, "c": 7.465}, "sites": [["Zr", "8f", 0, 0.1006, 0.3951], ["Au", "8e", 0.25, 0.4371, 0.25], ["Au", "8f", 0, 0.1758, 0.0217], ["Al", "4a", 0, 0, 0], ["Al", "8e", 0.25, 0.263, 0.25]], "relaxed_in": "r²SCAN", "before_relaxation": {"source": "a calculated one from the Alexandria database", "space_group": "Cmce", "cell": {"a": 5.733, "b": 15.086, "c": 7.575}, "sites": [["Zr", "8f", 0, 0.1021, 0.3971], ["Au", "8e", 0.25, 0.4383, 0.25], ["Au", "8f", 0, 0.177, 0.0218], ["Al", "4a", 0, 0, 0], ["Al", "8e", 0.25, 0.2631, 0.25]]}}, "values": {"formation_energy_eV_per_atom": -0.57, "energy_above_hull_meV_per_atom": 38, "cohesive_energy_eV_per_atom": 4.55, "band_gap_eV": 0.0, "states_at_fermi_level_per_eV_per_atom": 0.51, "unenhanced_sommerfeld_coefficient_mJ_per_K2_per_mol_of_atoms": 1.2, "density_g_per_cm3": 10.88, "volume_Å3_per_atom": 17.83, "magnetic_order": "ferromagnetic", "kind_of_order_is_decided_in_this_method": false, "net_moment_μB_per_formula_unit": 0.75, "formation_energy_with_spin_orbit_eV_per_atom": -0.607, "band_gap_with_spin_orbit_eV": 0.0, "states_at_fermi_level_with_spin_orbit_per_eV_per_atom": 0.52, "dimensions_of_bonding": 3, "is_polar": false, "nearest_neighbours_Å": {"Au–Al": 2.53, "Zr–Au": 3.01}, "neighbours": {"Zr": "8 Au (7 at 3.01 to 3.13 and 1 at 3.50 Å), 5 Al (2 at 3.03 and 3 at 3.32 Å) and 3 Zr (1 at 3.42 and 2 at 3.58 Å)", "Au1": "3 Al (2 at 2.53 and 1 at 2.63 Å), 4 Au (2 at 2.85 and 2 at 3.01 Å) and 4 Zr (2 at 3.05 and 2 at 3.06 Å)", "Au2": "5 Al (2 at 2.58, 2 at 2.64 and 1 at 2.66 Å), 2 Au at 3.01 Å and 4 Zr (1 at 3.01, 2 at 3.13 and 1 at 3.50 Å)", "Al1": "6 Au (4 at 2.53 and 2 at 2.66 Å) and 6 Zr at 3.32 Å [icosahedron]", "Al2": "5 Au (2 at 2.58, 1 at 2.63 and 2 at 2.64 Å), 2 Al at 2.85 Å and 2 Zr at 3.03 Å"}, "lowest_mixture_of_other_formulas": [{"formula": "Zr6Au16Al7", "space_group": "Fm-3m", "share_of_atoms": 0.509, "formation_energy_eV_per_atom": -0.586, "structure_is_by_analogy": true}, {"formula": "ZrAuAl", "space_group": "Pnma", "share_of_atoms": 0.351, "formation_energy_eV_per_atom": -0.689, "structure_is_from": "Alexandria"}, {"formula": "AuAl2", "space_group": "Fm-3m", "share_of_atoms": 0.14, "formation_energy_eV_per_atom": -0.483, "structure_is_from": "the Materials Project"}], "energy_above_that_mixture_meV_per_atom": 38}, "notes_on_the_results": {"notes": ["The magnetic order is undecided, since the lowest states are too close to rank with confidence. DFT often gives a metal weak moments that the real one lacks, so this one's may not be real."]}, "run_times": {"relaxation_and_ground_state": ["The learned potential PET-MAD, first guess at the structure, which DFT may not use (18 atoms): 17 s on 4 vCPUs (Intel Xeon).", "Our DFT code, r²SCAN single point, 2 runs (18 atoms): 25 s (96 k-points, light settings) and 41 s (36 k-points, spin-polarised) on 4 vCPUs (Intel Xeon).", "Our DFT code, r²SCAN single point, 15 runs: from 11 s (18 atoms, 96 k-points, spin-polarised, light settings) to 4.7 min (36 atoms, 72 k-points, spin-polarised, light settings) on 16 vCPUs (Intel Xeon), summing to 19 min.", "Our DFT code, r²SCAN relaxation, 2 runs (18 atoms, 120 k-points): 24 s (4 steps) and 30 s (spin-polarised, 5 steps) on 16 vCPUs (Intel Xeon).", "Our DFT code, r²SCAN single point with band energies (18 atoms, 320 k-points, bands at 152 k-points, spin-polarised): 93 s on 16 vCPUs (Intel Xeon).", "Our DFT code, r²SCAN single point with density of states (18 atoms, 72 k-points, 576-point k-mesh for the density of states, spin-polarised): 42 s on 16 vCPUs (Intel Xeon).", "Our DFT code, r²SCAN+SOC single point with density of states (18 atoms, 72 k-points, 576-point k-mesh for the density of states): 3.3 min on 16 vCPUs (Intel Xeon).", "Together these used 6.9 vCPU-hours."]}}